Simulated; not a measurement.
{"formula": "SiC", "space_group": "R3m", "property": "band gap", "method": {"name": "HSE06, without phonons or spin–orbit coupling, but for the values that name the coupling", "program": "dft", "known_error": "In our tests on 150 semiconductors to which it gave 1 to 4 eV, HSE06 missed the measured gap by 0.3 eV on average, and was up to about 1 eV too narrow in ionic ones."}, "notes": ["Coordinates of k are in the reciprocal axes of the conventional cell."], "caution": "The crystal's structure or ground state is in some doubt; see the notes after the results.", "values": {"band_gap_eV": 2.61, "gap_type": "indirect", "valence_top_at": "Γ", "conduction_bottom_at": "zone-boundary point k = (0.5, 0, 0.5)", "least_direct_gap_eV": 3.81, "least_direct_gap_at": "zone-boundary point k = (0, 0.5, 1)", "band_gap_with_spin_orbit_eV": 2.6}, "measured": ["The measured band gap is 2.73 eV, the lowest indirect exciton gap, at an unstated temperature, taken here to be of the form with space group R3m (quoted by Adachi, Optical Constants of Crystalline and Amorphous Semiconductors, 1999).", "A measured gap includes the effects of vibrations and of spin–orbit coupling, which usually narrow it, and an optical one is lower again by the exciton's binding. Where the gap is indirect, a value that isn't said to be direct or indirect may be the lowest direct gap.", "Measured: band gap 2.73 eV (24R, indirect, exciton energy gap (exciton binding energy not added), low temperature, optical absorption and luminescence).", "Measured: band gap 2.73 eV (24R, 8 K, exciton energy gap).", "Measured: band gap 2.73 eV (24-layer polytype, optical).", "Measured on SiC (cubic, F-43m): smallest direct gap 6.0 eV (300 K).", "Measured on SiC (3C, F-43m): smallest direct gap 5.8 eV (X5v-X1c critical point transition, assigned with band calculation, reflectivity).", "Measured on SiC (3C, F-43m): smallest direct gap 6.0 eV (298 K)."], "structure": {"cell": {"a": 3.079, "c": 60.41}, "sites": [["Si", "3a", 0, 0, 0], ["Si", "3a", 0, 0, 0.0834], ["Si", "3a", 0, 0, 0.2083], ["Si", "3a", 0, 0, 0.2917], ["Si", "3a", 0, 0, 0.4584], ["Si", "3a", 0, 0, 0.5833], ["Si", "3a", 0, 0, 0.7084], ["Si", "3a", 0, 0, 0.8333], ["C", "3a", 0, 0, 0.0312], ["C", "3a", 0, 0, 0.1146], ["C", "3a", 0, 0, 0.2395], ["C", "3a", 0, 0, 0.3229], ["C", "3a", 0, 0, 0.4896], ["C", "3a", 0, 0, 0.6147], ["C", "3a", 0, 0, 0.7397], ["C", "3a", 0, 0, 0.8646]], "relaxed_in": "r²SCAN", "starting_structure": "a measured one from the Crystallography Open Database"}, "ground_state": {"method": "r²SCAN", "program": "dft", "energy_above_hull_meV_per_atom": 0, "band_gap_eV": 2.09, "magnetic_order": "none"}, "notes_on_the_results": {"notes": ["The gap with spin–orbit coupling is HSE06's, less the 0.01 eV that the coupling takes from the gap in r²SCAN on this structure.", "The remaining notes are on the crystal's structure and ground state.", "One structure of this formula that might lie lower, SiC (a second form in space group R3m, with 98 atoms in its primitive cell), went uncalculated, so the energy above the hull may be too low."]}, "run_times": {"this_property": ["HSE06 single point with band energies (16 atoms, 64 k-points, bands at 2 k-points): 15 s on 16 vCPUs (AMD EPYC).", "r²SCAN+SOC single point with band energies (16 atoms, 64 k-points, with a search for the band edges over many further k-points): 17 s on 16 vCPUs (AMD EPYC).", "Together these used 8.5 vCPU-minutes.", "Of these, the runs added for a study of the band edges with spin–orbit coupling (methods run: r²SCAN+SOC) used 4.5 vCPU-minutes.", "A calculation may also rest on runs that weren't added for it."]}}